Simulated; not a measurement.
{"formula": "Pd5PtCu4", "space_group": "P4/mmm", "property": "plasma frequency and Fermi velocity", "method": {"name": "r²SCAN", "program": "The DFT code and BoltzTraP2 26.3.1", "known_error": "In our tests on 28 metals, its plasma frequencies missed the measured ones by 13% in the median and were mostly too high, most of all in the magnets Fe and FeSn, at 1.7 and 2.6 times the measured."}, "notes": ["BoltzTraP2 interpolated the bands from 3570 irreducible k-points. The sums over the Fermi surface are at 300 K, without spin–orbit coupling. The plasma frequency is Drude's, unscreened. All electrons are taken to have one mean free path λ, which isn't calculated. Correlations that make electrons heavier are left out.", "These are the figures of the magnetic order that is given, and can change much with that order."], "caution": "The crystal's structure or ground state is in some doubt; see the notes after the results.", "structure": {"cell": {"a": 2.758, "c": 17.905}, "sites": [["Pd", "1a", 0, 0, 0], ["Pd", "2g", 0, 0, 0.1945], ["Pd", "2g", 0, 0, 0.3886], ["Pt", "1d", 0.5, 0.5, 0.5], ["Cu", "2h", 0.5, 0.5, 0.0972], ["Cu", "2h", 0.5, 0.5, 0.2914]], "relaxed_in": "r²SCAN", "starting_structure": "a calculated one from the Alexandria database"}, "values": {"plasma_frequency_eV": 5.53, "rms_fermi_velocity_1e5_m_per_s": 4.43, "resistivity_times_mean_free_path_1e-16_ohm_m2": 8.79, "lowest_plasma_frequency_eV": 4.44, "highest_plasma_frequency_eV": 6.0, "resistivity_times_mean_free_path_along_best_axis_1e-16_ohm_m2": 7.23, "resistivity_times_mean_free_path_along_worst_axis_1e-16_ohm_m2": 15.5}, "ground_state": {"method": "r²SCAN", "program": "dft", "energy_above_hull_meV_per_atom": 21, "magnetic_order": "antiferromagnetic", "kind_of_order_is_decided_in_this_method": false}, "notes_on_the_results": {"notes": ["The plasma frequency is 6.00 eV in the ab plane and 4.44 along c, with a root mean square of 5.53. On their own k-mesh, these sums have 0.81 states per eV and atom at the Fermi level.", "The resistivity times λ is 7.23 × 10⁻¹⁶ Ω m² in the ab plane and 15.5 along c, with a harmonic mean of 8.79.", "The remaining notes are on the crystal's structure and ground state.", "The magnetic order is undecided, since the lowest states are too close to rank with confidence. DFT often gives a metal weak moments that the real one lacks, so this one's may not be real.", "The moments vanish in a run with spin–orbit coupling, so the magnetic order that is given may exist only without it."]}, "run_times": {"this_property": ["r²SCAN single point with band energies, 45 runs (20 atoms, 324 k-points, spin-polarised): from 49 s (bands at 130 k-points) to 1.9 min (bands at 188 k-points) on 16 vCPUs (AMD EPYC), summing to 64 min.", "BoltzTraP2, band interpolation and Boltzmann transport, 5 runs (20 atoms, 70 bands): from 19 s (49 irreducible k-points) to 46 s (1,496 irreducible k-points) on 4 vCPUs (AMD EPYC), summing to 2.6 min.", "BoltzTraP2, band interpolation and Boltzmann transport (20 atoms, 70 bands, 3,570 irreducible k-points): 2.2 min on 32 vCPUs (AMD EPYC).", "Together these used 18 vCPU-hours."]}}